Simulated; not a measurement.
{"formula": "LiBeBO3", "space_group": "P-1", "property": "lattice thermal conductivity", "of": {"temperature_K": 600}, "method": {"name": "the phonons' Boltzmann equation with three-phonon, four-phonon and isotope scattering, and wave-like tunnelling between branches, on forces from r²SCAN", "program": "The DFT code, phono3py 4.13 and FourPhonon 1.3, with our own scripts for the force constants", "known_error": "In our test of r²SCAN near 300 K on 44 crystals that are bonded in three dimensions, it lay typically 13% above single crystals' measured values and 50% above polycrystals', and one in ten was off by a factor of 2."}, "notes": ["The conductivity is a mean over directions, for the perfect lattice as it is at 0 K, whether or not that survives to this temperature.", "The force constants were fitted to the forces in 142 randomly displaced supercells, with Born charges found by perturbation theory with r²SCAN.", "The strongest bonds set the cubic forces' share, which says little of a loosely held atom.", "The carriers' medians are weighted by the heat that each mode carries, and that of the free path needn't be the product of the other two. These medians follow whichever modes still carry the heat, so more scattering can raise them.", "The carriers' speed along a direction is only its part that way, and the figures that name no direction are of the mean.", "Branches are counted from the lowest at each wavevector.", "The phonons' mesh has 567 wavevectors, and a listed mode's share of the heat is that of all its equivalent wavevectors together. The modes nearest Γ also stand for the longer waves that the mesh misses, so their shares, and those of the lowest frequencies, depend on the mesh. The four-phonon rates are sampled at random, so the lifetime and share of a mode that is scattered mostly that way can be far off.", "Tunnelling between branches is in the conductivity, and is left out of the shares of the heat and of the medians.", "An element's sites are numbered in the order in which the structure lists them.", "Wavevectors q are in the reciprocal axes of the conventional cell.", "The remaining notes are on the crystal's structure and ground state.", "The gap in r²SCAN is typically 20 to 30% too narrow, by our tests."], "structure": {"cell": {"a": 4.605, "b": 4.667, "c": 5.851, "alpha": 68.27, "beta": 72.17, "gamma": 61.12}, "sites": [["Li", "2i", 0.2441, 0.1299, 0.1617], ["Be", "2i", 0.142, 0.2733, 0.6568], ["B", "2i", 0.4293, 0.598, 0.7313], ["O", "2i", 0.1692, 0.9016, 0.7404], ["O", "2i", 0.2434, 0.4224, 0.3398], ["O", "2i", 0.3755, 0.3108, 0.7927]], "relaxed_in": "r²SCAN", "starting_structure": "a measured one from the Crystallography Open Database"}, "values": {"conductivity_W_per_m_K": 9.2, "conductivity_by_axis_W_per_m_K": {"a": 11, "b": 11, "c": 5.3}, "principal_conductivities_W_per_m_K": [4.9, 11, 12], "isotopically_pure_conductivity_W_per_m_K": 9.4, "conductivity_in_100_nm_grains_W_per_m_K": 7.1, "conductivity_by_axis_within_one_100_nm_grain_W_per_m_K": {"a": 8.6, "b": 8.8, "c": 4.2}, "frequency_below_which_heat_is_carried_in_100_nm_grains_cm-1": {"50%": 126, "90%": 455}, "percent_of_heat_by_the_lowest_three_branches_in_100_nm_grains": 66, "lattice_thermal_diffusivity_mm2_per_s": 2.3, "isochoric_heat_capacity_MJ_per_m3_K": 4.04, "heat_carriers": {"median_free_path_nm": 23, "median_speed_km_per_s": 4.5, "median_lifetime_ps": 4.1, "percent_of_heat_capacity_that_carries_half_the_heat": 0.81}, "heat_carriers_along_the_best_direction": {"median_speed_km_per_s": 3.6, "median_lifetime_ps": 3.9, "percent_of_heat_capacity_that_carries_half_the_heat": 0.56}, "heat_carriers_along_the_worst_direction": {"median_speed_km_per_s": 2.6, "median_lifetime_ps": 4.7, "percent_of_heat_capacity_that_carries_half_the_heat": 0.48}, "frequency_below_which_heat_is_carried_cm-1": {"50%": 106, "90%": 337}, "percent_of_heat_by_frequency_cm-1": {"0 to 100": 45, "100 to 200": 33, "200 to 300": 10, "300 to 400": 4, "400 to 500": 2, "500 to 600": 2, "over 600": 5}, "percent_of_heat_by_branch": {"1": 27, "2": 32, "3": 16, "4": 4, "5": 3, "6": 3, "7 to 36": 16}, "modes_that_carry_the_most_heat": [{"branch": 1, "at": "q = (0, 0, 1/7)", "equivalent_wavevectors": 2, "frequency_cm-1": 31, "speed_km_per_s": 5.5, "lifetime_ps": 42, "percent_of_heat": 3.8}, {"branch": 2, "at": "q = (1/9, 0, 0)", "equivalent_wavevectors": 2, "frequency_cm-1": 58, "speed_km_per_s": 6.1, "lifetime_ps": 20, "percent_of_heat": 2.3}, {"branch": 2, "at": "q = (0, 1/9, 0)", "equivalent_wavevectors": 2, "frequency_cm-1": 59, "speed_km_per_s": 6.3, "lifetime_ps": 18, "percent_of_heat": 2.2}, {"branch": 2, "at": "q = (0, 0, 1/7)", "equivalent_wavevectors": 2, "frequency_cm-1": 37, "speed_km_per_s": 4.9, "lifetime_ps": 27, "percent_of_heat": 2.0}, {"branch": 2, "at": "q = (1/9, 1/9, 0)", "equivalent_wavevectors": 2, "frequency_cm-1": 68, "speed_km_per_s": 6.6, "lifetime_ps": 14, "percent_of_heat": 1.9}, {"branch": 2, "at": "q = (1/9, 1/9, 1/7)", "equivalent_wavevectors": 2, "frequency_cm-1": 58, "speed_km_per_s": 5.8, "lifetime_ps": 16, "percent_of_heat": 1.8}, {"branch": 2, "at": "q = (0, 1/9, 1/7)", "equivalent_wavevectors": 2, "frequency_cm-1": 65, "speed_km_per_s": 6.3, "lifetime_ps": 14, "percent_of_heat": 1.6}, {"branch": 2, "at": "q = (1/9, 0, 1/7)", "equivalent_wavevectors": 2, "frequency_cm-1": 60, "speed_km_per_s": 6.0, "lifetime_ps": 16, "percent_of_heat": 1.6}], "heat_capacity_weighted_anharmonic_linewidth_percent_of_frequency": 3.1, "cubic_forces_at_classical_thermal_displacements_percent_of_harmonic": 19, "four_phonon_percent_of_heat_carrying_phonons_scattering": 17, "tunnelling_percent_of_conductivity": 9}, "ground_state": {"method": "r²SCAN", "program": "dft", "energy_above_hull_meV_per_atom": 10, "magnetic_order": "none"}, "notes_on_the_results": {"notes": ["The direction of the lowest principal value lies 10° from the normal to a and b.", "The conductivity would be 21% higher without four-phonon scattering, and 1% lower in the relaxation-time approximation.", "Our own correction for the longest sound waves, which phono3py's mesh samples poorly, gives 14% of the conductivity.", "The grains' walls are taken to scatter every phonon. The conductivity in grains includes 0.84 W/(m K) of tunnelling, which was calculated again with the walls' scattering added to the modes' widths. The values by axis within one grain include tunnelling.", "Tunnelling isn't calculated again for the mean values without four-phonon scattering and with one isotope of each element, but is held at 0.84 W/(m K).", "By the fitted force constants, the lowest optical mode at Γ is 151 cm⁻¹, with 76% of its kinetic energy on O (45% on O1 and 16% on O2) and 13% on B; and the lowest mode of the waves that double the cell, at q = (0, 0, 1/2), is 82 cm⁻¹, moving the atoms mostly along a, with 65% of its kinetic energy on O (24% on O1 and 21% on O2), 15% on B and 12% on Be. A mode can be low because its atoms are heavy, so these shares needn't show which atom is held most loosely.", "A separate calculation of its harmonic spectrum, by frozen waves, found no imaginary mode at its own wavevectors."]}, "run_times": {"this_property": ["Drawing of randomly displaced supercells: 2 s on 4 vCPUs (AMD EPYC).", "r²SCAN single point, 138 runs: from 5 s (36 atoms, 12 k-points) to 19 s (60 atoms, 9 k-points) on 4 vCPUs (AMD EPYC), summing to 25 min.", "r²SCAN single point, 8 runs (60 atoms, 12 k-points): 7 to 8 s each on 16 vCPUs (AMD EPYC), summing to 59 s.", "r²SCAN DFPT permittivity and Born charges with their ground state (12 atoms, 100 k-points, further k-points of its own for the field's response): 11 s on 16 vCPUs (AMD EPYC).", "phono3py and FourPhonon, phonon Boltzmann transport with three-phonon scattering and randomly sampled four-phonon processes, after a fit of force constants to given forces (12 atoms, 567 three-phonon q-points): 6.1 min on 16 vCPUs (Intel Xeon).", "Together these used 3.6 vCPU-hours."]}}